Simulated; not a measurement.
{"formula": "Sr2Ge2Se5", "space_group": "P2_1/c", "property": "point defect", "of": {"defect": "As on Se's site", "site": ["Se", "4e", 0.0996, 0.0887, 0.9406]}, "method": {"name": "HSE06 supercell at one k-point, with the atoms held where r²SCAN+rVV10 left them after a search in PBEsol, and corrected for its size", "program": "VASP 6.6.1, with our DFT code for the band gap and the permittivities, and pydefect 0.10.1 for the correction"}, "notes": ["Charges from +1 to −1 were calculated, in a supercell of 72 atoms whose images lie 12.1 Å apart. There, at one mean-value k-point, away from Γ, VASP relaxed twelve defect structures with PBEsol, and then, with r²SCAN+rVV10, the best at each charge that the defect held. A relaxation stops, often at its first step in the second functional, once it is predicted to gain under 4 meV more in the first or 8 meV in the second, and that gain is counted. One that runs out of steps may have up to 50 meV left. The size correction (after Kumagai and Oba) uses a static permittivity of 11.5 to 15.6 by axis. Of three sites it is on the one that is lowest at a charge of −1, by 0.54 and 0.80 eV in PBEsol. Its other charges were started only there, and on another site its levels may differ. Of the five sites that Se has, only three were calculated.", "Only the nearest neighbours are listed, so longer bonds may be left out.", "The remaining notes are on the crystal's structure and ground state.", "The gap in r²SCAN+rVV10 is typically 20 to 30% too narrow, by our tests."], "values": {"host_band_gap_eV": 2.15, "stable_charges": [1, -1], "transition_levels": [{"charges": "+1/-1", "above_valence_band_eV": 1.09, "below_conduction_band_eV": 1.05}]}, "structure": {"cell": {"a": 8.451, "b": 12.29, "c": 12.094, "beta": 130.58}, "sites": [["Sr", "4e", 0.0142, 0.1625, 0.4685], ["Sr", "4e", 0.4597, 0.6971, 0.5211], ["Ge", "4e", 0.1589, 0.0507, 0.1638], ["Ge", "4e", 0.4861, 0.0195, 0.6879], ["Se", "4e", 0.0656, 0.2056, 0.2214], ["Se", "4e", 0.0996, 0.0887, 0.9406], ["Se", "4e", 0.253, 0.5575, 0.9575], ["Se", "4e", 0.3224, 0.5079, 0.286], ["Se", "4e", 0.4776, 0.7125, 0.7928]], "relaxed_in": "r²SCAN+rVV10", "starting_structure": "a calculated one from the Materials Project"}, "ground_state": {"method": "r²SCAN+rVV10", "program": "our DFT code", "energy_above_hull_meV_per_atom": 0, "magnetic_order": "none"}, "notes_on_the_results": {"notes": ["VASP then ran HSE06 on four of the defect's structures and on the perfect cell, with the atoms held. Those are the states that were stable in r²SCAN or might become so, and the hybrid hasn't tested any other charge. The valence-band top is the perfect cell's highest level, moved by r²SCAN's step from its k-point to the true top, and the gap of 2.1 eV is HSE06's by our DFT code.", "As the Fermi level rises through the gap, the defect's charge goes from +1 to −1. (+1/−1) lies 1.09 eV above the valence-band top and 1.05 eV below the conduction-band bottom. It takes more than one electron at once (negative U), and there the charge 0 lies 0.17 eV higher.", "Counting from the valence-band top, the study from r²SCAN+rVV10's energies, in the same gap, has (+1/−1) at 0.98 eV.", "At a charge of −1, it has 2 Ge at 2.38 Å, where Se had 2 Ge at 2.39 to 2.45 Å. At a charge of +1, it has 1 Se at 2.41 Å and 2 Ge at 2.48 Å, where Se had 2 Ge at 2.39 to 2.45 Å, and one Se atom has moved 1.4 Å towards the defect's site."], "on_the_method": {"known_error": "Only two deep acceptors' levels were checked, which were 0.06 and 0.13 eV deeper than measured."}}, "run_times": {"this_property": ["Our DFT code, r²SCAN single point (36 atoms, 12 k-points): 48 s on 4 vCPUs (AMD EPYC).", "Our DFT code, r²SCAN single point (36 atoms, 54 k-points): 38 s on 16 vCPUs (AMD EPYC).", "Our DFT code, r²SCAN single point with band energies, 3 runs (36 atoms, 12 k-points): from 33 s (bands at 29 k-points) to 57 s (bands at 54 k-points) on 16 vCPUs (AMD EPYC), summing to 2.0 min.", "Our DFT code, HSE06 single point with band energies (36 atoms, 8 k-points, bands at 2 k-points): 6.0 min on 32 vCPUs (AMD EPYC).", "Our DFT code, r²SCAN single point with band energies (36 atoms, 24 k-points, bands at 4 k-points): 19 s on 16 vCPUs (AMD EPYC).", "Our DFT code, r²SCAN DFPT Γ-point phonons, permittivity and Born charges with their ground state (36 atoms, 24 k-points, further k-points of its own for the field's response): 7.3 min on 16 vCPUs (AMD EPYC).", "pydefect, finite-size charge corrections, 40 runs: 2 to 4 s each on 4 vCPUs (AMD EPYC), summing to 1.8 min.", "Its runs, timed or not, include those on the perfect crystal, and the semilocal search for the defect's structures."]}}